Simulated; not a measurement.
{"series": "HfO2 with n Ba on cation sites and 2n Ta on cation sites, in a cell of 32 formula units, stress-free", "what_changes": "the number n", "about": "These values are gathered from the members' own records, and the series may have further members that aren't given here. A pair of members is compared in the methods that have both. The methods disagree on it if two put it in opposite orders, each by more than any stated margin, and it's otherwise too close to tell if one is within that margin. Signs are counted likewise. A percentage is null where the mean size is within the margin. Agreement between methods doesn't show that they're right.", "quantities": [{"quantity": "the monoclinic (P2₁/c) phase's energy over the polar phase's, in meV per formula unit", "methods_and_checks": ["DFT, from structures that the learned potential PET-MAD proposed. Each semilocal functional has its own relaxations, and any other method is a single point on those of r²SCAN+rVV10. The nearest checks against measurements follow, for r²SCAN+rVV10. The tetragonal phase's energy over the monoclinic's at 0 K, against the heats of that change in hot HfO2 and ZrO2: 28% too high on 2 values (mark 30%); the change is 98% off. This missed our marks. Whether the dopants with which one lab found a high remanent polarisation (Y, La, Sr, Ba, Nd, Sm and Er) favour polar over monoclinic HfO2, at 6.25%, more than those with a low one (Al, Ga, In, Mg, Co and Ni): 42 of 42 pairs go the right way. This met our marks. The order within either group wasn't tested. Which way HfO2's phases move with more Y, Sr, Ba, Mg or Ce, against experiment: 5 of 6 go the right way. This met our marks. The wrong one is Mg's."], "members": [{"member": "n = 0 (Hf32O64)", "r²SCAN+rVV10": -44.2, "r²SCAN": -61.7, "PBEsol": -60.8, "LDA": -49.6, "HSE06": -69.3, "RPA@r²SCAN": -45.1}, {"member": "n = 1 (Hf29Ta2BaO64)", "r²SCAN+rVV10": -35.8, "PBEsol": -51.4, "LDA": -40.8, "HSE06": -59.1}, {"member": "n = 2 (Hf26Ta4Ba2O64)", "r²SCAN+rVV10": -45.2, "r²SCAN": -70.1, "PBEsol": -65.0, "LDA": -51.7, "HSE06": -86.9}]}, {"quantity": "the tetragonal (P4₂/nmc) phase's energy over the polar phase's, in meV per formula unit", "methods_and_checks": ["DFT, from structures that the learned potential PET-MAD proposed. Each semilocal functional has its own relaxations, and any other method is a single point on those of r²SCAN+rVV10. The nearest checks against measurements follow, for r²SCAN+rVV10. The tetragonal phase's energy over the monoclinic's at 0 K, against the heats of that change in hot HfO2 and ZrO2: 28% too high on 2 values (mark 30%); the change is 98% off. This missed our marks. Whether the dopants with which one lab found a high remanent polarisation (Y, La, Sr, Ba, Nd, Sm and Er) favour polar over monoclinic HfO2, at 6.25%, more than those with a low one (Al, Ga, In, Mg, Co and Ni): 42 of 42 pairs go the right way. This met our marks. The order within either group wasn't tested. Which way HfO2's phases move with more Y, Sr, Ba, Mg or Ce, against experiment: 5 of 6 go the right way. This met our marks. The wrong one is Mg's."], "members": [{"member": "n = 0 (Hf32O64)", "r²SCAN+rVV10": 81.3, "r²SCAN": 82.7, "PBEsol": 75.3, "LDA": 68.3, "HSE06": 77.2, "RPA@r²SCAN": 74.4}, {"member": "n = 1 (Hf29Ta2BaO64)", "note": "Its own record lists a doubt. The cell that is listed as tetragonal is so only on average. It has distorted with the cell's own period, and only 31% of the Hf and Zr that could have eight bonds keep them. An undistorted tetragonal phase would lie higher.", "r²SCAN+rVV10": 46.1, "r²SCAN": 46.2, "PBEsol": 42.5, "LDA": 39.5, "HSE06": 41.4}, {"member": "n = 2 (Hf26Ta4Ba2O64)", "note": "Its own record lists a doubt. The cell that is listed as tetragonal is so only on average. It has distorted with the cell's own period, and only 27% of the Hf and Zr that could have eight bonds keep them. An undistorted tetragonal phase would lie higher.", "r²SCAN+rVV10": 21.0, "r²SCAN": 15.9, "PBEsol": 18.0, "LDA": 20.7, "HSE06": 11.3}], "agreement": {"margin": 2.0, "all methods": {"on_each_member's_sign": {"agree": 3, "disagree": 0}, "on_each_pair's_order": {"agree": 3, "disagree": 0}}, "r²SCAN against r²SCAN+rVV10": {"on_each_member's_sign": {"agree": 3, "disagree": 0}, "on_each_pair's_order": {"agree": 3, "disagree": 0}, "mean_difference": -1.2, "mean_absolute_difference_as_percent_of_the_mean_size": 4.4, "mean_absolute_difference_in_changes_between_members_as_percent_of_their_mean_size": 10.8}, "PBEsol against r²SCAN+rVV10": {"on_each_member's_sign": {"agree": 3, "disagree": 0}, "on_each_pair's_order": {"agree": 3, "disagree": 0}, "mean_difference": -4.2, "mean_absolute_difference_as_percent_of_the_mean_size": 8.5, "mean_absolute_difference_in_changes_between_members_as_percent_of_their_mean_size": 5.0}, "LDA against r²SCAN+rVV10": {"on_each_member's_sign": {"agree": 3, "disagree": 0}, "on_each_pair's_order": {"agree": 3, "disagree": 0}, "mean_difference": -6.63, "mean_absolute_difference_as_percent_of_the_mean_size": 13.4, "mean_absolute_difference_in_changes_between_members_as_percent_of_their_mean_size": 21.1}, "HSE06 against r²SCAN+rVV10": {"on_each_member's_sign": {"agree": 3, "disagree": 0}, "on_each_pair's_order": {"agree": 3, "disagree": 0}, "mean_difference": -6.17, "mean_absolute_difference_as_percent_of_the_mean_size": 12.5, "mean_absolute_difference_in_changes_between_members_as_percent_of_their_mean_size": 9.3}}}, {"quantity": "the polar phase's gap, in eV", "methods_and_checks": ["DFT, from structures that the learned potential PET-MAD proposed. Each semilocal functional has its own relaxations, and any other method is a single point on those of r²SCAN+rVV10. The gap counts a defect's level. The nearest checks against measurements follow. The HSE06 gap, against a film of Hf0.5Zr0.5O2: 6% too high on 1 value (mark 10%). This met our marks."], "members": [{"member": "n = 0 (Hf32O64)", "r²SCAN+rVV10": 4.98, "r²SCAN": 4.98, "PBEsol": 4.38, "LDA": 4.37, "HSE06": 6.14, "G₀W₀@r²SCAN": 6.47}, {"member": "n = 1 (Hf29Ta2BaO64)", "r²SCAN+rVV10": 3.85, "r²SCAN": 3.89, "PBEsol": 3.39, "LDA": 3.33, "HSE06": 4.98}, {"member": "n = 2 (Hf26Ta4Ba2O64)", "r²SCAN+rVV10": 3.42, "r²SCAN": 3.49, "PBEsol": 3.0, "LDA": 2.91, "HSE06": 4.51}], "agreement": {"margin": 0.03, "all methods": {"on_each_member's_sign": {"agree": 3, "disagree": 0}, "on_each_pair's_order": {"agree": 3, "disagree": 0}}, "r²SCAN against r²SCAN+rVV10": {"on_each_member's_sign": {"agree": 3, "disagree": 0}, "on_each_pair's_order": {"agree": 3, "disagree": 0}, "mean_difference": 0.0367, "mean_absolute_difference_as_percent_of_the_mean_size": 0.9, "mean_absolute_difference_in_changes_between_members_as_percent_of_their_mean_size": 4.5}, "PBEsol against r²SCAN+rVV10": {"on_each_member's_sign": {"agree": 3, "disagree": 0}, "on_each_pair's_order": {"agree": 3, "disagree": 0}, "mean_difference": -0.493, "mean_absolute_difference_as_percent_of_the_mean_size": 12.1, "mean_absolute_difference_in_changes_between_members_as_percent_of_their_mean_size": 11.5}, "LDA against r²SCAN+rVV10": {"on_each_member's_sign": {"agree": 3, "disagree": 0}, "on_each_pair's_order": {"agree": 3, "disagree": 0}, "mean_difference": -0.547, "mean_absolute_difference_as_percent_of_the_mean_size": 13.4, "mean_absolute_difference_in_changes_between_members_as_percent_of_their_mean_size": 6.4}, "HSE06 against r²SCAN+rVV10": {"on_each_member's_sign": {"agree": 3, "disagree": 0}, "on_each_pair's_order": {"agree": 3, "disagree": 0}, "mean_difference": 1.13, "mean_absolute_difference_as_percent_of_the_mean_size": 27.6, "mean_absolute_difference_in_changes_between_members_as_percent_of_their_mean_size": 4.5}}}, {"quantity": "the barrier to uniform reversal by the tetragonal structure, in meV per formula unit", "methods_and_checks": ["DFT, from structures that the learned potential PET-MAD proposed. Each semilocal functional has its own relaxations, and any other method is a single point on those of r²SCAN+rVV10. A barrier is its top over the starting state, so it leaves out the larger climb from any lower structure on the way. Barriers have no measured values. The nearest checks against measurements follow, for r²SCAN+rVV10. The steepest slope of a uniform reversal's energy against its polarisation, on the route where it's least, against the coercive fields along c of (111) HfO2 films with Ce, Y or Zr: 7.7 times as large on 5 values (mark 50%). This missed our marks. Films switch by nuclei and moving walls."], "members": [{"member": "n = 0 (Hf32O64)", "r²SCAN+rVV10": 85.6, "r²SCAN": 84.6, "PBEsol": 79.8, "LDA": 78.9, "HSE06": 80.2, "RPA@r²SCAN": 83.9}, {"member": "n = 1 (Hf29Ta2BaO64)", "note": "Its own record lists a doubt. In r²SCAN the band by the tetragonal structure settled on another way than in r²SCAN+rVV10, so its top (65.8 meV per formula unit) isn't counted as this route's barrier.", "r²SCAN+rVV10": 70.8, "PBEsol": 65.6, "LDA": 65.8, "HSE06": 64.0}, {"member": "n = 2 (Hf26Ta4Ba2O64)", "note": "Its own record lists a doubt. In r²SCAN the band by the tetragonal structure settled on another way than in r²SCAN+rVV10, so its top (45.1 meV per formula unit) isn't counted as this route's barrier.", "r²SCAN+rVV10": 55.1, "PBEsol": 48.4, "LDA": 51.0, "HSE06": 44.3}], "agreement": {"margin": 2.0, "all methods": {"on_each_member's_sign": {"agree": 3, "disagree": 0}, "on_each_pair's_order": {"agree": 3, "disagree": 0}}, "PBEsol against r²SCAN+rVV10": {"on_each_member's_sign": {"agree": 3, "disagree": 0}, "on_each_pair's_order": {"agree": 3, "disagree": 0}, "mean_difference": -5.9, "mean_absolute_difference_as_percent_of_the_mean_size": 8.4, "mean_absolute_difference_in_changes_between_members_as_percent_of_their_mean_size": 4.9}, "LDA against r²SCAN+rVV10": {"on_each_member's_sign": {"agree": 3, "disagree": 0}, "on_each_pair's_order": {"agree": 3, "disagree": 0}, "mean_difference": -5.27, "mean_absolute_difference_as_percent_of_the_mean_size": 7.5, "mean_absolute_difference_in_changes_between_members_as_percent_of_their_mean_size": 8.5}, "HSE06 against r²SCAN+rVV10": {"on_each_member's_sign": {"agree": 3, "disagree": 0}, "on_each_pair's_order": {"agree": 3, "disagree": 0}, "mean_difference": -7.67, "mean_absolute_difference_as_percent_of_the_mean_size": 10.9, "mean_absolute_difference_in_changes_between_members_as_percent_of_their_mean_size": 17.7}}}, {"quantity": "the barrier to uniform reversal across the cation planes, in meV per formula unit", "methods_and_checks": ["DFT, from structures that the learned potential PET-MAD proposed. Each semilocal functional has its own relaxations, and any other method is a single point on those of r²SCAN+rVV10. A barrier is its top over the starting state, so it leaves out the larger climb from any lower structure on the way. Barriers have no measured values. The nearest checks against measurements follow, for r²SCAN+rVV10. The steepest slope of a uniform reversal's energy against its polarisation, on the route where it's least, against the coercive fields along c of (111) HfO2 films with Ce, Y or Zr: 7.7 times as large on 5 values (mark 50%). This missed our marks. Films switch by nuclei and moving walls."], "members": [{"member": "n = 0 (Hf32O64)", "r²SCAN+rVV10": 167.7, "r²SCAN": 182.0, "PBEsol": 170.5, "LDA": 166.2, "HSE06": 200.1, "RPA@r²SCAN": 180.2}, {"member": "n = 1 (Hf29Ta2BaO64)", "r²SCAN+rVV10": 147.9, "r²SCAN": 158.7, "PBEsol": 146.4, "LDA": 144.0, "HSE06": 174.1}, {"member": "n = 2 (Hf26Ta4Ba2O64)", "r²SCAN+rVV10": 101.7, "r²SCAN": 110.2, "PBEsol": 100.9, "LDA": 99.3, "HSE06": 120.4}], "agreement": {"margin": 2.0, "all methods": {"on_each_member's_sign": {"agree": 3, "disagree": 0}, "on_each_pair's_order": {"agree": 3, "disagree": 0}}, "r²SCAN against r²SCAN+rVV10": {"on_each_member's_sign": {"agree": 3, "disagree": 0}, "on_each_pair's_order": {"agree": 3, "disagree": 0}, "mean_difference": 11.2, "mean_absolute_difference_as_percent_of_the_mean_size": 8.1, "mean_absolute_difference_in_changes_between_members_as_percent_of_their_mean_size": 8.8}, "PBEsol against r²SCAN+rVV10": {"on_each_member's_sign": {"agree": 3, "disagree": 0}, "on_each_pair's_order": {"agree": 3, "disagree": 0}, "mean_difference": 0.167, "mean_absolute_difference_as_percent_of_the_mean_size": 1.2, "mean_absolute_difference_in_changes_between_members_as_percent_of_their_mean_size": 6.5}, "LDA against r²SCAN+rVV10": {"on_each_member's_sign": {"agree": 3, "disagree": 0}, "on_each_pair's_order": {"agree": 3, "disagree": 0}, "mean_difference": -2.6, "mean_absolute_difference_as_percent_of_the_mean_size": 1.9, "mean_absolute_difference_in_changes_between_members_as_percent_of_their_mean_size": 3.6}, "HSE06 against r²SCAN+rVV10": {"on_each_member's_sign": {"agree": 3, "disagree": 0}, "on_each_pair's_order": {"agree": 3, "disagree": 0}, "mean_difference": 25.8, "mean_absolute_difference_as_percent_of_the_mean_size": 18.5, "mean_absolute_difference_in_changes_between_members_as_percent_of_their_mean_size": 20.8}}}, {"quantity": "the barrier on the lowest free path found, in meV per formula unit", "methods_and_checks": ["DFT, from structures that the learned potential PET-MAD proposed. Each semilocal functional has its own relaxations, and any other method is a single point on those of r²SCAN+rVV10. A barrier is its top over the starting state, so it leaves out the larger climb from any lower structure on the way. On a free path the rows of atoms needn't reverse in step, so its barrier depends on the cell's size. The main method is r²SCAN+rVV10. The other methods have only the saddle that is highest in the main one. Barriers have no measured values. The nearest checks against measurements follow, for r²SCAN+rVV10. The steepest slope of a uniform reversal's energy against its polarisation, on the route where it's least, against the coercive fields along c of (111) HfO2 films with Ce, Y or Zr: 7.7 times as large on 5 values (mark 50%). This missed our marks. Films switch by nuclei and moving walls."], "members": [{"member": "n = 0 (Hf32O64)", "r²SCAN+rVV10": 60.9, "r²SCAN": 65.4, "PBEsol": 60.0, "LDA": 59.7}, {"member": "n = 1 (Hf29Ta2BaO64)", "r²SCAN+rVV10": 51.1, "PBEsol": 48.0, "LDA": 51.0}, {"member": "n = 2 (Hf26Ta4Ba2O64)", "note": "Its own record lists a doubt. In r²SCAN no saddle was found near the free path's top, so it has no value there. On the free path HSE06 has only a point at the r²SCAN+rVV10 top, and is much lower there. Its own top may lie elsewhere on that path and be higher.", "r²SCAN+rVV10": 24.5, "PBEsol": 20.9, "LDA": 24.0, "HSE06": 15.6}]}, {"quantity": "the polarisation that reverses by the tetragonal structure, in μC/cm²", "methods_and_checks": ["DFT, from structures that the learned potential PET-MAD proposed. Each semilocal functional has its own relaxations, and any other method is a single point on those of r²SCAN+rVV10. The nearest checks against measurements follow, for r²SCAN+rVV10. The polarisation by the tetragonal route, against spontaneous ones inferred from Y-doped HfO2 films: 12% off on 3 values (mark 20%). This met our marks. That polarisation, against √3 times the remanent one of (111) HfO2 films with Ce, Y or Zr: 2.1 times as large on 5 values (mark 20%); the changes are 46% off; 2 of 2 go the right way. This missed our marks. A remanent value counts only the part of a film that is polar and switches."], "members": [{"member": "n = 0 (Hf32O64)", "r²SCAN+rVV10": 53.9, "r²SCAN": 52.2, "PBEsol": 54.4, "LDA": 56.9}, {"member": "n = 1 (Hf29Ta2BaO64)", "r²SCAN+rVV10": 54.0, "r²SCAN": 51.5, "PBEsol": 54.1, "LDA": 56.8}, {"member": "n = 2 (Hf26Ta4Ba2O64)", "r²SCAN+rVV10": 53.5, "r²SCAN": 49.9, "PBEsol": 53.4, "LDA": 56.7}], "agreement": {"margin": 0.3, "all methods": {"on_each_member's_sign": {"agree": 3, "disagree": 0}, "on_each_pair's_order": {"agree": 0, "disagree": 0, "too_close_to_tell": 3}}, "r²SCAN against r²SCAN+rVV10": {"on_each_member's_sign": {"agree": 3, "disagree": 0}, "on_each_pair's_order": {"agree": 2, "disagree": 0, "too_close_to_tell": 1}, "mean_difference": -2.6, "mean_absolute_difference_as_percent_of_the_mean_size": 4.8, "mean_absolute_difference_in_changes_between_members_as_percent_of_their_mean_size": 380.0}, "PBEsol against r²SCAN+rVV10": {"on_each_member's_sign": {"agree": 3, "disagree": 0}, "on_each_pair's_order": {"agree": 2, "disagree": 0, "too_close_to_tell": 1}, "mean_difference": 0.167, "mean_absolute_difference_as_percent_of_the_mean_size": 0.4, "mean_absolute_difference_in_changes_between_members_as_percent_of_their_mean_size": 120.0}, "LDA against r²SCAN+rVV10": {"on_each_member's_sign": {"agree": 3, "disagree": 0}, "on_each_pair's_order": {"agree": 0, "disagree": 0, "too_close_to_tell": 3}, "mean_difference": 3.0, "mean_absolute_difference_as_percent_of_the_mean_size": 5.6, "mean_absolute_difference_in_changes_between_members_as_percent_of_their_mean_size": 80.0}}}, {"quantity": "the polarisation that reverses across the cation planes, in μC/cm²", "methods_and_checks": ["DFT, from structures that the learned potential PET-MAD proposed. Each semilocal functional has its own relaxations, and any other method is a single point on those of r²SCAN+rVV10. The nearest checks against measurements follow, for r²SCAN+rVV10. The polarisation by the tetragonal route, against spontaneous ones inferred from Y-doped HfO2 films: 12% off on 3 values (mark 20%). This met our marks. That polarisation, against √3 times the remanent one of (111) HfO2 films with Ce, Y or Zr: 2.1 times as large on 5 values (mark 20%); the changes are 46% off; 2 of 2 go the right way. This missed our marks. A remanent value counts only the part of a film that is polar and switches."], "members": [{"member": "n = 0 (Hf32O64)", "r²SCAN+rVV10": 68.2, "r²SCAN": 69.3, "PBEsol": 67.7, "LDA": 67.4}, {"member": "n = 1 (Hf29Ta2BaO64)", "r²SCAN+rVV10": 67.4, "r²SCAN": 69.1, "PBEsol": 67.3, "LDA": 66.7}, {"member": "n = 2 (Hf26Ta4Ba2O64)", "r²SCAN+rVV10": 64.6, "r²SCAN": 67.2, "PBEsol": 65.1, "LDA": 63.8}], "agreement": {"margin": 0.3, "all methods": {"on_each_member's_sign": {"agree": 3, "disagree": 0}, "on_each_pair's_order": {"agree": 2, "disagree": 0, "too_close_to_tell": 1}}, "r²SCAN against r²SCAN+rVV10": {"on_each_member's_sign": {"agree": 3, "disagree": 0}, "on_each_pair's_order": {"agree": 2, "disagree": 0, "too_close_to_tell": 1}, "mean_difference": 1.8, "mean_absolute_difference_as_percent_of_the_mean_size": 2.7, "mean_absolute_difference_in_changes_between_members_as_percent_of_their_mean_size": 41.7}, "PBEsol against r²SCAN+rVV10": {"on_each_member's_sign": {"agree": 3, "disagree": 0}, "on_each_pair's_order": {"agree": 3, "disagree": 0}, "mean_difference": -0.0333, "mean_absolute_difference_as_percent_of_the_mean_size": 0.5, "mean_absolute_difference_in_changes_between_members_as_percent_of_their_mean_size": 27.8}, "LDA against r²SCAN+rVV10": {"on_each_member's_sign": {"agree": 3, "disagree": 0}, "on_each_pair's_order": {"agree": 3, "disagree": 0}, "mean_difference": -0.767, "mean_absolute_difference_as_percent_of_the_mean_size": 1.1, "mean_absolute_difference_in_changes_between_members_as_percent_of_their_mean_size": 2.8}}}]}